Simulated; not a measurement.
{"formula": "CrAsTe", "space_group": "Pca2_1", "property": "band gap", "method": {"name": "HSE06, without phonons or spin–orbit coupling, but for the values that name the coupling", "program": "dft", "known_error": "In our tests on 44 magnetic insulators of 3d metals, HSE06 missed the measured gap, mostly an edge of absorption, by 0.7 eV on average, and was usually too wide."}, "notes": ["The least direct gap is taken within one spin.", "HSE06's band edges were sought on its k-mesh, at points where the ground state's bands lie at or near their edges, and where its own levels pointed to a narrower gap. So a place that symmetry doesn't fix is usually taken from those bands, and is only rough.", "HSE06 can open a false gap in a magnetic chalcogenide, pnictide or intermetallic compound of V, Cr, Fe, Co or Ni that is really a metal, or make a real gap far too wide: in one of our tests three times the measured one.", "That is with the moments along c, and is only an estimate, since a magnet's band edges may be other states in the two methods.", "Coordinates of k are in the reciprocal axes of the conventional cell.", "The remaining notes are on the crystal's structure and ground state.", "r²SCAN can choose the wrong magnetic order, or give one to a crystal that really has none."], "structure": {"cell": {"a": 6.395, "b": 6.403, "c": 6.397}, "sites": [["Cr", "4a", 0.0135, 0.2297, 0], ["As", "4a", 0.122, 0.1236, 0.3723], ["Te", "4a", 0.1136, 0.6401, 0.1087]], "relaxed_in": "r²SCAN", "starting_structure": "a calculated one from the Alexandria database"}, "values": {"band_gap_eV": 1.04, "gap_type": "indirect", "valence_top_at": "near k = (0.38, 0.36, 0)", "conduction_bottom_at": "near k = (0, 0.06, 0)", "least_direct_gap_eV": 1.42, "least_direct_gap_at": "near k = (0, 0.24, 0.01)", "band_gap_with_spin_orbit_eV": 1.03}, "ground_state": {"method": "r²SCAN", "program": "dft", "energy_above_hull_meV_per_atom": 6, "band_gap_eV": 0.75, "band_gap_with_spin_orbit_eV": 0.74, "magnetic_order": "ferromagnetic"}, "notes_on_the_results": {"notes": ["Both edges belong to the majority spin.", "The gap with spin–orbit coupling is HSE06's, less the 0.01 eV that the coupling takes from the gap in r²SCAN on this structure."]}, "run_times": {"this_property": ["HSE06 single point with band energies, 2 runs (12 atoms, 36 k-points, bands at 13 k-points, spin-polarised): 79 s to 1.7 min each on 16 vCPUs (AMD EPYC).", "PBEsol+U single point, 6 runs (12 atoms, 3×3×3 k-mesh, spin-polarised): 13 to 23 s each on 4 vCPUs (AMD EPYC), summing to 1.9 min.", "PBEsol+U search for the lowest filling of the orbitals (12 atoms, 3×3×3 k-mesh, spin-polarised, light settings): 19 s on 4 vCPUs (AMD EPYC).", "Together these used 56 vCPU-minutes."]}}